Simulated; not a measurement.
{"step": "HfHCp(NH)Cl* → HfHCp(NH)* + Cl*", "abbreviations": {"Cp": "cyclopentadienyl, C5H5"}, "face": "HfN(100)", "about": "Part of a network of reactions for the thermal atomic layer deposition of HfN on itself. The slab was cut from the crystal at rev-vdW-DF2's lattice (a = 4.529 Å), and is 6.9 Å thick, with its lowest 50% of atoms held and Hf and N outermost. In rev-vdW-DF2 it had the lowest surface energy of 6 endings with the film's own formula, of 6 low-index faces that aren't polar, each in its smallest cell. In rev-vdW-DF2's tests of this slab with Cl, CO and an adatom, a finer k-mesh than the energies' moved an energy of adsorption by up to 0.02 eV (1.1%), a wider cell (where the site was the same) by 0.01 eV (0.6%), and more held layers by 0.07 eV (3.0%), where the percentages are of those energies' mean size. Its low work function can bring the program's warning of density in the vacuum, but 7.5 Å more vacuum moved the energies of NH₃, NH₂ and Br by at most 0.001 eV (0.1% of their binding). Vibrations are taken on a rigid slab, so by the reduced mass the stretch of a bond to one of its N, other than H's, can be a quarter or more too low.", "method": "Plane-wave PAW DFT in our DFT code. rev-vdW-DF2 made the structures and vibrations, from starts that learned potentials proposed, and r²SCAN+rVV10, optB88-vdW and RPBE are single points on those structures. optB88-vdW is close kin to rev-vdW-DF2, so their agreement shows little, and RPBE has no dispersion, so it binds large fragments too weakly. A star marks what is adsorbed. Each fragment is alone in its cell on a clean face, where a film that grows is crowded and rough. Energies are electronic, with no zero-point energy unless they say so. The slab is Hf40N40, with its lowest 40 atoms held, in a cell of 1.03 nm² by 25 Å, with a dipole correction. Its k-mesh is 2×2 shifted for structures and 3×3 for energies, which are extrapolated from a Gaussian smearing of 0.2 eV. Each energy had a search for lower electronic states. rev-vdW-DF2's also tested for a magnet, and the other methods have spin only where it found one. Wavenumbers are with the slab held still, so by the reduced mass the stretch of a bond to one of its atoms is too low, by up to about half where that atom is much the lighter. Reactants and products are each at their lowest found, and apart, from runs that aren't among those timed here. Atoms count as bonded within 1.22 times the sum of their covalent radii plus 0.1 Å, and hollows of different stacking aren't told apart.", "search": "The learned potential PET-MAD began 18 scans and 40 guesses with the bonds half made, and refined the lowest, which it also tried at 24 other places. Another learned potential climbed from 32 copies of the lowest tops. DFT tried 2 of the lowest paths, and a lower one may exist. Moves between sites and conformers are taken to be faster than the step. One calculator jumped between all these structures, which is the likely cause of any warning on its trajectory's energy.", "known_errors": ["Against 15 barriers of small molecules on Ru, Rh, Ir and NiAl, derived from measurements (three are those of functionals that match molecular beams, one of them RPBE), the mean absolute error was 0.41 eV (46% of the mean size) in rev-vdW-DF2, 0.50 (55%) in r²SCAN+rVV10, 0.35 (39%) in optB88-vdW and 0.16 (18%) in RPBE. On average rev-vdW-DF2 put the 7 from the gas 0.56 eV (77%) too low, the 5 splittings on the surface 0.29 eV (31%) too low and the 3 recombinations 0.28 eV (22%) too high. In rev-vdW-DF2, 29 differences between them of over 0.2 eV (0.87 on average) were 58% off, and 86% had the right sign. So rev-vdW-DF2 missed our pass mark (0.2 eV and 25%, with differences under 50% off and 85% right in sign). RPBE met it. Trends between faces are barely tested. No measured case had a halogen, a precursor or a large ligand, or was on Mo or a silicide.", "In all 26 whole reactions that were checked against tabulated enthalpies (of metal halides, carbonyls and RuO₄), all four methods put the way from the gaseous precursor to the film too far uphill, by a mean 1.6 to 1.9 eV a molecule (47% to 57% of the mean size). Their spread doesn't show this error, and how it's shared among the steps is unknown.", "A random 162 steps were searched again on PET-MAD alone, about three times as hard and from another seed. In rev-vdW-DF2 its top was over 0.1 eV lower (about 14% of a typical barrier) in 24, and that much higher in 11. Only 10 of the lower ones were converged saddles that lead to the products, and those were at most 0.5 eV lower.", "As a test of the program alone, VASP made r²SCAN+rVV10 single points on the same structures for 1099 steps of smaller fragments without spin. Its barriers differed from our DFT code's by a mean 0.004 eV (0.6% of their mean size), and by at most 0.03."], "outcome": "The top is a saddle that was converged on DFT's forces, with a negative curvature along its mode. DFT relaxations from its two sides gave the structures before and after it. Those could stop at 0.05 eV/Å, so either may be a shelf and no true minimum.", "top_above_the_reactants_eV": {"rev-vdW-DF2": 0.23, "r²SCAN+rVV10": 0.26, "optB88-vdW": 0.24, "RPBE": 0.37, "range": "0.14 eV, 51% of their mean size (0.03 eV without RPBE)"}, "reaction_energy_eV": {"rev-vdW-DF2": -0.01, "r²SCAN+rVV10": -0.04, "optB88-vdW": -0.01, "RPBE": -0.14, "range": "0.13 eV, of values near zero (0.03 eV without RPBE)", "signs": "too near zero to tell"}, "rates": {"about": "By transition-state theory, at kT/h over the highest in free energy of the top and the two sides, with no tunnelling, diffusion or count of equivalent paths. Where two fragments meet, a constant is per site, and is to be multiplied by both coverages. The adsorbate's atoms vibrate harmonically on a rigid slab, with imaginary modes and those under 50 cm⁻¹ raised to that, which understates the entropy of what is loosely bound.", "°C": [200, 300, 400], "forward": {"rev-vdW-DF2_zero_point_change_to_the_top_eV": -0.01, "rev-vdW-DF2_prefactor_over_the_top_at_300_°C_per_s": "2.4e+12", "log10_rate_constant_per_s": {"rev-vdW-DF2": [10.1, 10.5, 10.8], "r²SCAN+rVV10": [9.8, 10.3, 10.6], "optB88-vdW": [10.0, 10.4, 10.7], "RPBE": [8.6, 9.3, 9.8], "range": [1.5, 1.2, 1.0], "range_without_RPBE": [0.3, 0.2, 0.2]}}, "backward": {"rev-vdW-DF2_zero_point_change_to_the_top_eV": 0.01, "rev-vdW-DF2_prefactor_over_the_top_at_300_°C_per_s": "6.7e+11", "log10_rate_constant_per_s": {"rev-vdW-DF2": [9.1, 9.6, 9.9], "r²SCAN+rVV10": [8.5, 9.1, 9.5], "optB88-vdW": [9.0, 9.5, 9.9], "RPBE": [6.3, 7.3, 8.0], "range": [2.8, 2.3, 1.9], "range_without_RPBE": [0.6, 0.5, 0.4]}}}, "in_rev-vdW-DF2": {"apart": {"HfHCp(NH)Cl*": "Hf to 4 Hf and 1 N; Cl to 1 Hf; H to 1 Hf; N to 1 Hf", "HfHCp(NH)*": "Hf to 4 Hf and 1 N; H to 1 Hf; N to 1 Hf", "Cl*": "Cl to 1 Hf"}, "along_the_path": {"before": {"eV_against_the_top_on_the_structures_mesh": -0.15, "parting_Hf1–Cl12_Å": 2.72, "bonded": "Hf to 4 Hf and 1 N; Cl to 1 Hf; H to 1 Hf; N to 1 Hf"}, "top": {"eV_against_the_top_on_the_structures_mesh": 0.0, "parting_Hf1–Cl12_Å": 3.39, "bonded": "Hf to 4 Hf and 1 N; Cl to 2 Hf; H to 1 Hf; N to 1 Hf"}, "after": {"eV_against_the_top_on_the_structures_mesh": -0.27, "parting_Hf1–Cl12_Å": 5.0, "bonded": "Hf to 4 Hf and 1 N; Cl to 1 Hf; H to 1 Hf; N to 1 Hf"}}, "at_the_top": {"bonds_to_the_slab_Å": {"Hf1–N(s)": [2.17], "Hf1–Hf(s)": [3.1, 3.17, 3.29, 3.29], "Cl12–Hf(s)": [2.62, 3.14], "H13–Hf(s)": [2.01], "N14–Hf(s)": [2.12]}, "own_bonds_Å": {"Hf1–C2": 2.58, "Hf1–C4": 2.52, "C2–C4": 1.43, "Hf1–C6": 2.49, "C4–C6": 1.42, "Hf1–C8": 2.53, "C6–C8": 1.43, "Hf1–C10": 2.59, "C2–C10": 1.42, "C8–C10": 1.42, "Hf1–H13": 1.92, "Hf1–N14": 1.99}, "bader_charge_e": -1.11, "bader_charges_e": {"Hf1": 1.92, "C2": -0.25, "C4": -0.16, "C6": -0.16, "C8": -0.16, "C10": -0.12, "Cl12": -0.74, "N14": -1.44}, "work_function_eV": {"clean": 2.87, "with_it": 3.32}, "d_band_centre_of_the_bonded_atoms_when_clean_eV": 1.44, "largest_move_of_a_slab_atom_Å": 0.25, "wavenumbers_cm-1": "41i 61 71 79 90 104 115 142 192 216 243 264 281 402 426 588 599 601 631 634 764 768 798 828 829 862 884 987 996 1040 1052 1108 1146 1235 1344 1346 1410 1413 1501 3000 3129 3139 3144 3153 3443", "structure_Å": "Hf1 0.00 0.00 2.20; C2 -1.02 -2.28 2.84; H3 -1.46 -3.07 2.21; C4 0.33 -2.24 3.31; H5 1.14 -2.88 2.97; C6 0.42 -1.25 4.32; H7 1.32 -0.97 4.85; C8 -0.88 -0.67 4.48; H9 -1.15 0.13 5.17; C10 -1.76 -1.31 3.57; H11 -2.82 -1.09 3.44; Cl12 3.28 -0.84 2.36; H13 -1.72 0.80 1.93; N14 0.95 1.75 2.20; H15 1.41 2.36 2.89; Hf(s) 2.17 -1.14 0.01; Hf(s) -0.96 -2.18 -0.07; Hf(s) 1.11 1.98 0.10; Hf(s) -2.03 0.93 -0.05; N(s) 0.07 -0.08 0.04; Hf(s) 5.10 -0.12 -0.09"}}, "run_times": ["a search for a fragment's poses with the learned potential PET-MAD (95 atoms): 634 s on 16 vCPUs (AMD EPYC).", "a search for a step's saddles with the learned potential PET-MAD (95 atoms): 850 s on 16 vCPUs (AMD EPYC).", "rev-vdW-DF2 search for a saddle and its ends in our DFT code, with the learned potential PET-MAD choosing the steps (95 atoms): 2,572 s on 16 vCPUs (Intel Xeon).", "rev-vdW-DF2 relaxation of a slab in our DFT code (80 atoms): 41 s on 16 vCPUs (AMD EPYC).", "rev-vdW-DF2 single point on a slab in our DFT code, with a search for lower electronic states, 3 runs (80 to 95 atoms): 50 to 641 s each on 16 vCPUs (AMD EPYC, Intel Xeon).", "r²SCAN+rVV10 single point on a slab in our DFT code, with a search for lower electronic states, 2 runs (80 to 95 atoms): 185 to 259 s each on 16 vCPUs (AMD EPYC).", "optB88-vdW single point on a slab in our DFT code, with a search for lower electronic states, 2 runs (80 to 95 atoms): 68 to 86 s each on 16 vCPUs (AMD EPYC).", "RPBE single point on a slab in our DFT code, with a search for lower electronic states, 2 runs (80 to 95 atoms): 60 to 76 s each on 16 vCPUs (AMD EPYC).", "searches for saddles and their ends with a learned potential, and not DFT (95 atoms): 25 s on one shared H100.", "rev-vdW-DF2 force constants of an adsorbate by finite differences in our DFT code, 3 runs (95 atoms): 646 to 911 s each on 16 vCPUs (AMD EPYC, Intel Xeon)."]}